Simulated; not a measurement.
{"material": "amorphous SiO₂/largely crystalline HfO₂ with an oxide layer of 75% Sm and 25% Ti", "family": "dipole layers between amorphous silica and largely crystalline hafnia", "design": {"dopant": "Ti", "codopant": "Sm", "share": 75}, "added_cations_1e14_per_cm2": {"Sm": 5.44, "Ti": 1.81}, "method": "Learned potentials made this structure. NEP89 quenched the two films, and PET-MAD relaxed them, and then, with every mass set to 25 u, melted the middle of the stack at 5000 K, held it at 3200 K for 4.5 ps, cooled it to 1400 K in 9 ps and then to 100 K, and relaxed it. r²SCAN in our DFT code at 500 eV (PAW, Γ point, dipole correction) then relaxed it for up to 12 steps, towards 0.12 eV/Å. Atoms tagged 0 stayed where the potentials put them, and those tagged 2 moved as one body. The undoped stacks' and crystalline oxides' values were calculated beforehand in our DFT code, with the same PAW files. A threshold shift is the vacuum step of a blank, which is the same stack with a layer of HfO₂, less this stack's. The learned potential is poor for open 4f shells, so it melted Y in place of Sm, and only the DFT relaxation tells the two apart. There Sm is trivalent, with its 4f electrons held in the core, so their levels are left out of the gap.", "check_against_measurements": "This method missed its check: for six elements, differences between mean shifts were 0.32 V off, where 0.25 was allowed and predicting no change gives 0.44. That supports a large change's direction, and not its size. The other quantities are unchecked. No measured shift was compared for Sm. Measured with Ti alone, in other stacks: about +0.25 V for 1 nm of its oxide (Maeng et al., Applied Physics Letters 96, 082905, 2010).", "limits": "There is no silicon channel, gate metal or fixed charge, and the layer was put at the interface by hand. The potentials have no explicit long-range electrostatics. PET-MAD's energies favour large dipoles more than r²SCAN's do, so it probably exaggerates differences between layers. The slab's free faces can set its gap. The melt's height is fixed by an assumed volume for each oxide, which the added thickness mostly repeats.", "note": "This is one small glass. Its step scatters from glass to glass by 0.6 to 1.2 V, depending on the layer, so only the mean of many is a prediction. A state's shares are as our DFT code divides it among the atoms, and another division would give other shares.", "caution": "Some of these results are doubtful; see the notes after them.", "zero_of_the_shifts": "The blank only adds HfO₂ to HfO₂, which should shift nothing, yet its vacuum step lies 0.26 ± 0.05 V from that of the stack with no layer, for an unknown cause. So the zero of these shifts is unsure by about that much, and those from the blank were mostly more negative than the measured ones.", "threshold_shift_of_all_cells_V": {"mean": -0.375, "standard_error": 0.073, "cells": 128, "mean_from_the_stack_with_no_layer": -0.11}, "r2SCAN": {"vacuum_step_hafnia_less_silica_eV": -0.059, "slab_gap_eV": 2.196, "highest_filled_state_shares": {"O": 0.96, "Si": 0.0, "Hf": 0.04, "Sm": 0.0, "Ti": 0.0}, "lowest_empty_state_shares": {"O": 0.19, "Si": 0.01, "Hf": 0.0, "Sm": 0.01, "Ti": 0.79}, "threshold_shift_V": -1.799, "largest_force_left_eV_per_angstrom": 0.084, "dopants": {"Sm": {"effective_coordination_number": 5.66, "oxygen_bond_angstrom": 2.347, "share_of_its_oxygens_on_Si": 0.29, "share_of_its_oxygens_on_Hf": 0.71}, "Ti": {"effective_coordination_number": 4.36, "oxygen_bond_angstrom": 1.86, "share_of_its_oxygens_on_Si": 0.44, "share_of_its_oxygens_on_Hf": 0.44}}, "Si_O_Si_bridges": 42, "oxygens_on_one_Si": 12, "O_O_bonds": 0}, "structure_from_the_learned_potentials": {"cell_angstrom": [10.5, 10.5, 29.0], "elements": "O O Si O Si O O O O O Si Si O O O O O O O Si O O Si O O O O O Si O O O O Si O Si O Si O O Si O O O Si O O O Si O Si Si Si Si Si O O O O O O O O O Si Si Si Si O Si O Si Hf O O O Hf Hf O O O O O O Hf Hf O O O O O O O O O O O O O O O Hf Hf O O Hf Hf O O Hf Hf O O O Hf O O Hf Hf Hf O Hf O O O O O Hf O O Hf Hf O Hf O O O O Hf Hf O O Hf Hf Sm Sm O Ti Sm O O O O O O O O Ti Sm Sm O Sm O O O", "tags": "000100110111100000111011001101010000010101100100101111111100111110000000112212212121222121111221222222112111122221221122112121122211211112121112111111111111111111111", "positions_angstrom": [[3.497, 2.172, 6.148], [4.709, 10.22, 8.475], [0.591, 2.062, 8.51], [7.349, 2.522, 8.898], [2.102, 1.363, 6.158], [1.678, 7.81, 5.05], [0.51, 2.311, 10.14], [2.855, 0.175, 13.21], [9.574, 1.588, 8.166], [8.458, 0.805, 10.531], [7.322, 4.009, 9.483], [1.359, 5.897, 10.964], [5.062, 0.446, 14.672], [1.025, 2.388, 5.493], [9.637, 4.157, 6.241], [4.038, 8.484, 5.702], [7.383, 0.137, 8.117], [5.687, 0.768, 6.308], [4.708, 7.369, 10.859], [4.06, 9.828, 14.023], [0.15, 6.206, 9.969], [10.448, 8.305, 8.783], [4.663, 1.011, 9.484], [6.575, 4.157, 10.887], [1.365, 6.654, 7.431], [8.922, 6.267, 7.862], [8.296, 7.411, 10.191], [2.362, 8.019, 9.701], [2.509, 8.99, 5.808], [7.438, 9.374, 11.8], [2.26, 10.498, 5.283], [3.298, 1.307, 10.238], [4.19, 7.248, 8.079], [8.236, 1.189, 8.985], [9.948, 6.637, 5.516], [6.011, 10.142, 7.45], [7.526, 5.428, 5.822], [3.688, 7.068, 9.666], [5.747, 3.474, 6.223], [4.856, 8.956, 12.921], [4.978, 2.168, 6.763], [1.208, 6.713, 12.37], [0.96, 4.342, 11.341], [4.911, 2.234, 8.406], [9.001, 5.64, 6.37], [8.776, 6.478, 17.404], [5.216, 6.1, 6.183], [1.629, 1.094, 7.707], [10.066, 3.538, 10.808], [0.963, 3.523, 7.87], [5.108, 7.41, 12.472], [9.501, 7.036, 9.17], [7.164, 0.442, 11.504], [1.621, 0.946, 13.953], [7.928, 7.85, 11.728], [2.851, 5.706, 10.274], [6.705, 7.003, 12.391], [10.003, 5.345, 13.964], [6.573, 4.87, 8.276], [2.074, 9.091, 7.361], [7.1, 1.306, 12.853], [5.842, 0.76, 10.598], [8.993, 4.202, 9.782], [4.629, 5.28, 17.853], [10.431, 6.831, 13.418], [6.244, 4.941, 6.669], [4.938, 7.596, 6.711], [1.471, 7.997, 8.356], [6.199, 8.6, 6.983], [1.042, 6.544, 5.832], [1.518, 5.007, 5.548], [0.704, 3.779, 6.268], [9.497, 6.959, 19.22], [0.847, 9.316, 17.157], [6.375, 6.528, 22.134], [9.875, 4.005, 21.944], [6.403, 10.048, 19.465], [8.124, 5.412, 22.426], [8.12, 9.291, 23.88], [6.667, 9.959, 17.464], [6.374, 4.003, 21.943], [0.762, 6.766, 18.362], [2.874, 6.527, 22.136], [8.151, 8.982, 15.449], [4.624, 5.413, 22.426], [1.123, 0.165, 22.412], [8.127, 6.852, 23.946], [8.092, 5.773, 20.22], [9.873, 1.284, 22.126], [1.113, 2.26, 13.144], [8.94, 8.755, 18.715], [9.676, 2.665, 19.366], [6.64, 4.099, 18.807], [4.622, 9.292, 23.884], [4.624, 6.852, 23.95], [3.341, 2.652, 19.287], [6.371, 9.256, 21.931], [4.622, 4.038, 23.896], [9.874, 6.53, 22.124], [4.622, 1.597, 23.941], [9.874, 9.258, 21.929], [6.375, 8.002, 23.517], [4.378, 2.398, 14.98], [1.279, 5.142, 20.26], [2.874, 9.253, 21.93], [1.024, 3.24, 19.669], [10.085, 9.501, 15.652], [8.069, 0.414, 20.211], [4.625, 10.394, 20.318], [1.123, 5.413, 22.425], [9.874, 8.0, 23.512], [1.125, 4.039, 23.897], [1.123, 1.596, 23.943], [1.237, 1.684, 18.021], [2.874, 8.002, 23.517], [2.873, 1.279, 22.125], [0.472, 3.591, 15.6], [3.011, 0.695, 19.478], [9.874, 2.746, 23.524], [6.374, 2.745, 23.523], [9.266, 0.577, 16.62], [2.722, 8.689, 17.072], [8.123, 4.038, 23.899], [3.474, 3.359, 16.548], [2.872, 4.003, 21.941], [6.388, 7.85, 18.956], [5.902, 7.122, 16.131], [4.622, 0.163, 22.411], [1.119, 6.851, 23.947], [6.373, 1.28, 22.128], [4.514, 5.907, 15.55], [5.047, 3.099, 18.07], [8.123, 1.596, 23.945], [2.775, 5.917, 18.829], [1.168, 0.544, 20.24], [5.818, 2.19, 16.432], [1.432, 4.268, 17.928], [1.122, 9.291, 23.883], [7.351, 8.051, 17.068], [8.124, 0.166, 22.411], [3.246, 7.777, 18.754], [5.374, 4.247, 14.85], [6.098, 5.936, 19.463], [2.874, 2.745, 23.521], [2.7, 2.706, 11.614], [9.938, 0.338, 18.773], [2.648, 6.416, 16.439], [9.904, 3.437, 13.968], [0.389, 5.807, 16.397], [3.434, 10.389, 17.766], [4.355, 2.806, 12.988], [6.058, 1.622, 19.08], [2.373, 1.54, 15.288], [4.392, 6.47, 13.564], [0.25, 7.578, 14.834], [9.25, 7.592, 12.629], [4.38, 5.604, 20.311], [1.704, 2.777, 16.699], [7.248, 0.705, 15.677], [6.66, 3.458, 12.89], [9.248, 3.272, 12.167], [7.62, 2.728, 20.18], [8.368, 2.969, 14.596], [0.353, 0.015, 14.185], [3.408, 8.933, 15.191]]}, "structure_after_r2SCAN": {"cell_angstrom": [10.5, 10.5, 29.0], "elements": "O O Si O Si O O O O O Si Si O O O O O O O Si O O Si O O O O O Si O O O O Si O Si O Si O O Si O O O Si O O O Si O Si Si Si Si Si O O O O O O O O O Si Si Si Si O Si O Si Hf O O O Hf Hf O O O O O O Hf Hf O O O O O O O O O O O O O O O Hf Hf O O Hf Hf O O Hf Hf O O O Hf O O Hf Hf Hf O Hf O O O O O Hf O O Hf Hf O Hf O O O O Hf Hf O O Hf Hf Sm Sm O Ti Sm O O O O O O O O Ti Sm Sm O Sm O O O", "tags": "000100110111100000111011001101010000010101100100101111111100111110000000112212212121222121111221222222112111122221221122112121122211211112121112111111111111111111111", "positions_angstrom": [[3.497, 2.172, 6.148], [4.709, 10.22, 8.475], [0.591, 2.062, 8.51], [7.342, 2.515, 8.91], [2.102, 1.363, 6.158], [1.678, 7.81, 5.05], [0.537, 2.31, 10.114], [2.994, 0.053, 12.946], [9.574, 1.588, 8.166], [8.481, 0.773, 10.514], [7.339, 4.015, 9.462], [1.364, 5.891, 10.849], [5.173, 0.27, 14.437], [1.025, 2.388, 5.493], [9.637, 4.157, 6.241], [4.038, 8.484, 5.702], [7.383, 0.137, 8.117], [5.687, 0.768, 6.308], [4.788, 7.149, 10.767], [4.136, 9.696, 13.803], [0.144, 6.183, 9.886], [10.448, 8.305, 8.783], [4.688, 1.0, 9.494], [6.568, 4.223, 10.83], [1.365, 6.654, 7.431], [8.922, 6.267, 7.862], [8.289, 7.424, 10.145], [2.367, 7.918, 9.705], [2.509, 8.99, 5.808], [7.491, 9.342, 11.812], [2.26, 10.498, 5.283], [3.323, 1.33, 10.221], [4.19, 7.248, 8.079], [8.236, 1.189, 8.985], [9.948, 6.637, 5.516], [6.011, 10.142, 7.45], [7.526, 5.428, 5.822], [3.704, 6.97, 9.625], [5.747, 3.474, 6.223], [4.914, 8.766, 12.739], [4.978, 2.168, 6.763], [1.327, 6.721, 12.233], [0.921, 4.378, 11.286], [4.911, 2.234, 8.406], [9.001, 5.64, 6.37], [9.026, 6.361, 17.266], [5.216, 6.1, 6.183], [1.629, 1.094, 7.707], [10.088, 3.522, 10.747], [0.963, 3.523, 7.87], [5.191, 7.218, 12.379], [9.494, 7.047, 9.147], [7.207, 0.407, 11.502], [1.817, 0.923, 13.65], [7.99, 7.823, 11.704], [2.853, 5.581, 10.16], [6.811, 6.904, 12.335], [10.118, 5.292, 13.79], [6.573, 4.87, 8.276], [2.074, 9.091, 7.361], [7.218, 1.265, 12.858], [5.874, 0.729, 10.603], [9.007, 4.192, 9.731], [4.911, 5.182, 17.605], [10.555, 6.786, 13.285], [6.244, 4.941, 6.669], [4.938, 7.596, 6.711], [1.471, 7.997, 8.356], [6.199, 8.6, 6.983], [1.042, 6.544, 5.832], [1.518, 5.007, 5.548], [0.704, 3.779, 6.268], [9.761, 6.865, 19.103], [1.085, 9.183, 16.966], [6.693, 6.384, 21.87], [10.193, 3.861, 21.68], [6.72, 9.912, 19.2], [8.443, 5.268, 22.162], [8.439, 9.148, 23.615], [6.982, 9.824, 17.209], [6.693, 3.859, 21.678], [1.017, 6.68, 18.265], [3.193, 6.383, 21.871], [8.514, 8.83, 15.233], [4.942, 5.269, 22.162], [1.441, 0.021, 22.147], [8.446, 6.709, 23.682], [8.378, 5.585, 19.983], [10.192, 1.14, 21.862], [1.345, 2.297, 12.912], [9.146, 8.617, 18.551], [10.076, 2.556, 19.103], [6.95, 3.988, 18.471], [4.94, 9.148, 23.619], [4.943, 6.708, 23.685], [3.67, 2.529, 19.034], [6.69, 9.112, 21.666], [4.941, 3.895, 23.631], [10.193, 6.386, 21.86], [4.941, 1.453, 23.676], [10.193, 9.115, 21.664], [6.694, 7.858, 23.252], [4.6, 2.226, 14.765], [1.618, 4.99, 20.034], [3.193, 9.109, 21.665], [1.421, 3.088, 19.456], [10.404, 9.458, 15.403], [8.36, 0.296, 19.966], [4.951, 10.251, 20.055], [1.442, 5.269, 22.16], [10.193, 7.856, 23.247], [1.443, 3.895, 23.632], [1.442, 1.452, 23.678], [1.612, 1.556, 17.761], [3.193, 7.858, 23.252], [3.192, 1.136, 21.86], [0.761, 3.539, 15.374], [3.364, 0.567, 19.216], [10.193, 2.602, 23.26], [6.692, 2.601, 23.258], [9.594, 0.501, 16.363], [2.957, 8.557, 16.882], [8.441, 3.894, 23.634], [3.758, 3.261, 16.307], [3.191, 3.859, 21.676], [6.654, 7.708, 18.704], [6.162, 7.036, 15.878], [4.941, 0.02, 22.146], [1.438, 6.708, 23.682], [6.692, 1.136, 21.864], [4.773, 5.753, 15.48], [5.367, 2.959, 17.814], [8.442, 1.453, 23.68], [3.068, 5.832, 18.647], [1.532, 0.49, 20.001], [6.054, 2.013, 16.172], [1.773, 4.157, 17.712], [1.441, 9.147, 23.618], [7.647, 7.926, 16.836], [8.442, 0.022, 22.146], [3.515, 7.688, 18.586], [5.69, 4.138, 14.772], [6.407, 5.802, 19.201], [3.192, 2.602, 23.256], [2.966, 3.044, 11.413], [10.259, 0.19, 18.554], [2.913, 6.36, 16.317], [10.162, 3.369, 13.832], [0.59, 5.726, 16.249], [3.742, 10.247, 17.5], [4.579, 2.806, 12.858], [6.34, 1.492, 18.808], [2.583, 1.471, 15.005], [4.5, 6.225, 13.422], [0.489, 7.515, 14.657], [9.354, 7.55, 12.525], [4.706, 5.447, 20.053], [1.996, 2.699, 16.479], [7.555, 0.602, 15.324], [6.918, 3.569, 12.895], [9.285, 3.208, 12.088], [7.984, 2.65, 19.944], [8.694, 2.851, 14.55], [0.513, 0.034, 13.89], [3.444, 8.813, 14.948]]}, "notes_on_the_results": {"known_limit": "Where our DFT code holds a lanthanide's 4f shell in the core, it uses pslibrary's PAW files with an added f projector. That projector was set by agreement with VASP, so a repeat in VASP isn't wholly independent. "}, "run_times": ["melt and quench of 2 cells with the learned potential PET-MAD, 64 runs (165 atoms): 2,816 to 5,030 s each on 4 vCPUs (AMD EPYC, Intel Xeon).", "r²SCAN relaxation in our DFT code, 128 runs (165 atoms): 167 to 1,316 s each on 16 vCPUs (AMD EPYC, Intel Xeon).", "HSE06 single point in our DFT code, 4 runs (165 atoms): 504 to 948 s each on 16 vCPUs (AMD EPYC, Intel Xeon)."]}